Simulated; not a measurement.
{"formula": "NbCuZn11", "space_group": "C2/m", "property": "plasma frequency and Fermi velocity", "method": {"name": "r²SCAN", "program": "The DFT code and BoltzTraP2 26.3.1", "known_error": "In our tests on 28 metals, its plasma frequencies missed the measured ones by 13% in the median and were mostly too high, most of all in the magnets Fe and FeSn, at 1.7 and 2.6 times the measured."}, "notes": ["BoltzTraP2 interpolated the bands from 2529 irreducible k-points. The sums over the Fermi surface are at 300 K, without spin–orbit coupling. The plasma frequency is Drude's, unscreened. All electrons are taken to have one mean free path λ, which isn't calculated. Correlations that make electrons heavier are left out."], "structure": {"cell": {"a": 5.09, "b": 11.933, "c": 6.511, "beta": 112.98}, "sites": [["Nb", "2a", 0, 0, 0], ["Cu", "2d", 0, 0.5, 0.5], ["Zn", "2c", 0, 0, 0.5], ["Zn", "4e", 0.25, 0.25, 0], ["Zn", "8j", 0.1006, 0.3963, 0.2103], ["Zn", "8j", 0.184, 0.172, 0.3505]], "relaxed_in": "r²SCAN", "starting_structure": "a calculated one from the Alexandria database"}, "values": {"plasma_frequency_eV": 4.31, "rms_fermi_velocity_1e5_m_per_s": 6.45, "resistivity_times_mean_free_path_1e-16_ohm_m2": 19.3, "lowest_plasma_frequency_eV": 3.89, "highest_plasma_frequency_eV": 4.87, "resistivity_times_mean_free_path_along_best_axis_1e-16_ohm_m2": 15.3, "resistivity_times_mean_free_path_along_worst_axis_1e-16_ohm_m2": 23.9}, "ground_state": {"method": "r²SCAN", "program": "dft", "energy_above_hull_meV_per_atom": 36, "magnetic_order": "none"}, "notes_on_the_results": {"notes": ["The plasma frequency is 4.87 eV along a, 4.12 normal to the ab plane and 3.89 along b, with a root mean square of 4.31. On their own k-mesh, these sums have 0.24 states per eV and atom at the Fermi level.", "The resistivity times λ is 15.3 × 10⁻¹⁶ Ω m² at 2° from a, 20.9 at 2° from the normal to the ab plane and 23.9 along b, with a harmonic mean of 19.3."]}, "run_times": {"this_property": ["r²SCAN single point with band energies, 9 runs (13 atoms, 288 k-points): from 11 s (bands at 124 k-points) to 30 s (bands at 843 k-points) on 16 vCPUs, summing to 3.4 min.", "BoltzTraP2, band interpolation and Boltzmann transport, 4 runs (13 atoms, 5 bands): from 8 s (340 irreducible k-points) to 39 s (2,529 irreducible k-points) on 4 vCPUs (Intel Xeon), summing to 65 s.", "Together these used 59 vCPU-minutes."]}}